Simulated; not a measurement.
{"material": "amorphous Si₆₁Zr₂₁Ge₁₈ oxide", "family": "silicate glasses and oxynitrides", "design": {"base": "Si", "second": "Zr", "second_percent": 21, "third": "Ge", "third_percent": 18, "fourth": null, "fourth_percent": 0, "nitrogen": 0}, "nominal_atomic_percent": {"Ge": 6.0, "O": 66.67, "Si": 20.33, "Zr": 7.0}, "method": "One cell of this glass, which learned potentials quenched from the melt and DFT then relaxed. One cell's values scatter about the glass's. Springs kept the hot anions from pairing. So fast a quench leaves more disorder than a real glass has, and the composition may really crystallise or unmix. VASP then calculated the cells in r²SCAN+rVV10 at one k-point, without spin. A cell counts as relaxed if no force is over 0.15 eV/Å. A learned potential proposes how the ions follow a strain or a field, and directions in which it slides are pinned. That can leave one cell's modulus a fifth too high. The moduli are Voigt's averages, an upper bound. Neighbours are counted within 1.32 times the cation's usual distance to its three nearest anions, and their means are over the cations. The mean bond length averages each kind of bond's median. The formation energy is from the elements' crystals and molecules, whose runs had their own cutoff and k-meshes, with no correction. The electrons' responses are plain r²SCAN's. The spectrum is of independent electrons on a finer mesh, with the empty bands raised by HSE06's shift. Tauc's line is fitted where α is 30,000 to 200,000 per cm, and no gap is given where it ends well below the cells' lowest transitions. The index is at 633 nm, from ε∞ in a finite field, with that spectrum's dispersion.", "check_against_measurements": {"summary": "Against measurements on dense films and bulk glasses of oxides and oxynitrides, this method's mean error, and its root-mean-square error in a change, were: density 1% low and 5% (45 cases); Young's modulus 18% low and 21% (29 cases); index 1% high and 3% (34 cases); dielectric constant κ 3% low and 37% (76 cases); Tauc gap 13% low and 23% (31 cases, and 1 with no value). Over amorphous materials of all sorts, they were 1% high and 2% for 50 bond lengths, and 1% high and 13% for 53 coordination numbers. No formation energy or thermal conductivity was compared.", "properties": {"density": {"bar": "met", "least_change_taken_as_resolved": "12%"}, "Young's modulus": {"bar": "missed, with an error in a change of 21% (23% among films), against a bar of 11% and 64% for predicting no change", "least_change_taken_as_resolved": "26%"}, "refractive index": {"bar": "missed, with an error in a change of 4.1% among films, against a bar of 3.5% and 19% for predicting no change", "least_change_taken_as_resolved": "7%"}, "dielectric constant κ": {"bar": "missed, with an error in a change of 37% (45% among films), against a bar of 15% and 90% for predicting no change", "least_change_taken_as_resolved": "57%"}, "Tauc gap": {"bar": "missed, with an error in a change of 23%, against a bar of 9% and 39% for predicting no change", "least_change_taken_as_resolved": "26%"}, "mean bond length": {"bar": "missed, with an error in a change of 2.7% among films, against a bar of 2% and 22% for predicting no change", "least_change_taken_as_resolved": "4%"}, "mean coordination number": {"bar": "missed, with an error in a change of 13% (15% among films), against a bar of 10% and 69% for predicting no change", "least_change_taken_as_resolved": "17%"}}}, "atoms_in_the_cell": {"Ge": 6, "O": 66, "Si": 20, "Zr": 7}, "density_g_per_cm3": 3.167, "youngs_modulus_gpa": 59.93, "mean_coordination": 4.242, "mean_bond_length_angstrom": 1.743, "formation_energy_ev_per_atom": -2.863, "static_dielectric_constant": 6.204, "refractive_index": 1.641, "tauc_gap_ev": 6.173, "bulk_modulus_gpa": 34.174, "shear_modulus_gpa": 24.811, "electronic_dielectric_constant": 2.646, "hse06_gap_between_levels_at_gamma_ev": 5.964, "failures": [], "structure_from_the_learned_potential": {"cubic_cell_side_angstrom": 11.365, "positions_angstrom": {"Ge": [[3.482, 3.781, 4.853], [2.854, 5.786, 8.702], [5.898, 2.187, 10.128], [7.804, 9.615, 3.634], [7.63, 0.703, 8.218], [8.348, 6.229, 10.185]], "O": [[2.864, 6.575, 2.049], [7.259, 2.204, 9.007], [1.572, 8.307, 5.629], [8.968, 9.594, 4.911], [0.733, 9.791, 1.262], [4.622, 2.955, 9.243], [9.975, 2.925, 5.956], [8.278, 6.776, 8.549], [7.458, 9.272, 7.151], [3.554, 2.443, 1.018], [0.507, 2.403, 3.458], [10.864, 5.405, 5.72], [2.403, 5.149, 4.745], [6.31, 6.274, 6.988], [10.11, 3.435, 1.798], [5.701, 9.059, 9.169], [9.963, 5.609, 10.248], [8.482, 11.146, 9.595], [7.708, 11.245, 3.1], [1.18, 4.472, 1.901], [3.656, 9.23, 4.222], [8.464, 7.618, 11.246], [3.608, 6.247, 10.202], [5.439, 0.575, 10.587], [2.565, 4.103, 8.265], [4.293, 3.17, 3.427], [6.351, 3.0, 0.22], [4.774, 4.444, 5.842], [0.901, 2.024, 0.972], [3.582, 10.491, 8.793], [1.267, 6.509, 8.715], [3.735, 9.106, 0.678], [7.808, 4.723, 1.648], [9.054, 4.469, 4.01], [0.503, 6.7, 3.18], [6.004, 7.657, 0.918], [8.426, 4.838, 6.592], [4.947, 9.206, 6.536], [8.126, 8.551, 2.299], [0.821, 6.667, 0.507], [1.194, 10.604, 8.059], [11.134, 0.672, 5.649], [8.525, 0.805, 6.72], [7.823, 0.907, 0.685], [6.975, 5.264, 10.553], [10.02, 9.42, 7.373], [5.182, 5.129, 1.14], [6.248, 9.114, 4.21], [11.009, 8.939, 10.252], [2.668, 10.858, 6.077], [7.028, 9.849, 0.165], [10.539, 1.316, 8.11], [8.698, 7.339, 6.097], [2.736, 0.124, 0.276], [11.352, 0.032, 10.549], [5.593, 1.17, 2.248], [2.202, 2.311, 10.14], [4.797, 7.023, 5.037], [6.109, 11.298, 7.823], [1.469, 10.389, 3.858], [2.589, 2.413, 5.408], [3.698, 6.426, 7.32], [9.516, 10.272, 0.577], [2.868, 1.435, 7.829], [3.075, 0.755, 2.944], [7.872, 2.426, 2.849]], "Si": [[7.41, 8.377, 0.852], [2.311, 1.717, 0.247], [9.594, 4.422, 5.547], [8.222, 10.943, 11.235], [4.972, 8.63, 5.011], [3.076, 2.68, 8.844], [8.732, 3.767, 2.592], [8.851, 8.938, 6.404], [6.566, 4.551, 0.609], [11.06, 10.109, 0.077], [4.156, 1.906, 2.432], [4.886, 5.996, 6.303], [10.062, 1.456, 6.576], [2.621, 11.202, 7.723], [1.329, 6.087, 1.928], [7.916, 6.289, 7.057], [2.272, 9.613, 5.048], [6.004, 9.653, 7.697], [7.216, 1.113, 2.197], [0.316, 3.109, 2.026]], "Zr": [[1.003, 6.446, 5.041], [1.402, 1.086, 4.576], [4.236, 6.79, 0.652], [4.608, 10.186, 10.435], [0.024, 6.958, 10.163], [10.783, 10.794, 8.702], [2.529, 10.276, 1.885]]}}, "structure_relaxed_by_dft": {"cubic_cell_side_angstrom": 11.217, "positions_angstrom": {"Ge": [[3.356, 3.669, 4.884], [2.739, 5.777, 8.631], [5.956, 2.171, 10.044], [7.838, 9.441, 3.548], [7.737, 0.806, 7.998], [8.176, 5.904, 10.096]], "O": [[2.702, 6.757, 2.004], [7.362, 2.203, 8.999], [1.63, 8.194, 5.694], [8.95, 9.414, 4.871], [0.836, 9.53, 1.21], [4.762, 3.142, 9.215], [9.949, 2.905, 5.835], [8.265, 6.572, 8.485], [7.553, 9.27, 7.202], [3.505, 2.392, 1.085], [0.454, 2.307, 3.267], [10.662, 5.413, 5.801], [2.35, 5.078, 4.647], [6.124, 6.152, 7.113], [9.964, 3.514, 1.678], [5.535, 9.002, 9.017], [9.749, 5.184, 10.164], [8.482, 10.902, 9.468], [7.761, 11.078, 3.035], [1.202, 4.49, 1.906], [3.645, 9.095, 4.142], [8.516, 7.346, 11.084], [3.525, 6.277, 10.097], [5.294, 0.604, 10.422], [2.583, 4.079, 8.2], [4.256, 3.029, 3.531], [6.279, 2.918, 0.367], [4.612, 4.35, 5.912], [0.881, 2.122, 0.765], [3.157, 10.315, 8.686], [1.104, 6.382, 8.68], [3.841, 8.981, 0.686], [7.63, 4.765, 1.67], [8.977, 4.483, 3.945], [0.402, 6.661, 3.235], [6.078, 7.386, 0.977], [8.204, 4.684, 6.496], [5.065, 9.178, 6.38], [8.248, 8.341, 2.266], [0.57, 6.61, 0.53], [0.989, 0.198, 7.693], [10.683, 0.535, 5.342], [7.975, 1.049, 6.186], [7.707, 0.855, 0.626], [6.663, 5.181, 10.452], [10.111, 9.084, 7.246], [4.937, 5.006, 1.254], [6.225, 8.945, 3.981], [10.854, 8.829, 10.033], [2.659, 10.746, 5.979], [7.08, 9.595, 0.173], [9.675, 1.039, 7.804], [8.421, 7.198, 6.02], [2.722, 0.067, 0.345], [0.186, 11.193, 10.328], [5.539, 1.059, 2.293], [2.397, 2.116, 9.909], [4.824, 6.912, 5.003], [6.13, 0.03, 7.819], [1.4, 10.152, 3.827], [2.311, 2.38, 5.39], [3.499, 6.443, 7.2], [9.54, 10.21, 0.627], [3.352, 1.513, 7.624], [3.009, 0.675, 2.978], [7.806, 2.414, 2.794]], "Si": [[7.465, 8.142, 0.853], [2.331, 1.665, 0.215], [9.45, 4.389, 5.495], [8.205, 10.741, 11.081], [5.006, 8.518, 4.901], [3.289, 2.714, 8.711], [8.612, 3.79, 2.532], [8.822, 8.745, 6.35], [6.342, 4.493, 0.707], [11.029, 9.943, 0.049], [4.11, 1.814, 2.48], [4.751, 5.921, 6.299], [9.586, 1.377, 6.154], [2.579, 0.086, 7.556], [1.212, 6.117, 1.937], [7.729, 6.127, 7.024], [2.28, 9.47, 5.016], [6.039, 9.63, 7.615], [7.163, 1.078, 2.161], [0.309, 3.136, 1.892]], "Zr": [[0.982, 6.374, 5.074], [1.223, 1.014, 4.483], [4.197, 6.76, 0.685], [4.393, 10.117, 10.231], [10.96, 6.776, 10.038], [10.662, 10.595, 8.549], [2.585, 10.029, 1.948]]}}, "run_times": ["melt and quench on the learned potential PET-MAD-S 1.6 (with VASP's single points, to correct its pressure), 6 runs (99 to 102 atoms): 10,795 to 19,206 s each on 4 vCPUs (AMD EPYC).", "r²SCAN+rVV10 relaxation in VASP, 6 runs (99 to 102 atoms): 457 to 3,370 s each on 16 vCPUs (AMD EPYC, Intel Xeon).", "r²SCAN response to a field in VASP, 4 runs (99 to 102 atoms): 1,521 to 4,456 s each on 16 vCPUs (AMD EPYC).", "r²SCAN+rVV10 force constants in VASP, 4 runs (99 to 102 atoms): 832 to 1,675 s each on 16 vCPUs (AMD EPYC, Intel Xeon).", "r²SCAN+rVV10 elastic constants in VASP, 5 runs (99 to 102 atoms): 1,530 to 2,315 s each on 16 vCPUs (AMD EPYC, Intel Xeon).", "HSE06 levels in VASP, 4 runs (99 to 102 atoms): 198 to 236 s each on 16 vCPUs (AMD EPYC, Intel Xeon).", "r²SCAN optical spectrum in VASP, 4 runs (99 to 102 atoms): 654 to 1,214 s each on 16 vCPUs (AMD EPYC, Intel Xeon).", "r²SCAN response to a field in VASP (again, by damped steps, as the Born charges had missed their sum rule) (102 atoms): 1,939 s on 16 vCPUs (Intel Xeon).", "r²SCAN+rVV10 elastic constants in VASP, with no result: 1,958 s on 16 vCPUs (Intel Xeon)."]}